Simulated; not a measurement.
{"formula": "AgSCN", "space_group": "Pnnm", "property": "lattice thermal conductivity", "of": {"temperature_K": 600}, "method": {"name": "the phonons' Boltzmann equation with three-phonon, four-phonon and isotope scattering, and wave-like tunnelling between branches, on forces from r²SCAN", "program": "The DFT code, phono3py 4.13 and FourPhonon 1.3, with our own scripts for the force constants", "known_error": "In our tests near 300 K, some in PBEsol, crystals that were too anharmonic for this method or had imaginary modes came out at 0.3 to 4 times the measured value."}, "notes": ["The crystal is taken as perfectly ordered, and any mixing of its elements on one kind of site, as in a solid solution, would usually lower the conductivity, and greatly if their masses differ widely.", "Wavevectors q are in the reciprocal axes of the conventional cell.", "The remaining notes are on the crystal's structure and ground state.", "r²SCAN puts Cu's and Ag's filled d levels too high, so such a compound's gap is typically 0.6 to 1.1 eV too narrow, and can close."], "caution": "Some of these results are doubtful; see the notes after them.", "values": {"conductivity_W_per_m_K": null}, "structure": {"cell": {"a": 6.939, "b": 11.259, "c": 4.143}, "sites": [["Ag", "4g", 0.1681, 0.1443, 0], ["C", "4g", 0.3461, 0.8719, 0], ["N", "4g", 0.2492, 0.9567, 0], ["S", "4g", 0.4777, 0.7498, 0]], "relaxed_in": "r²SCAN", "starting_structure": "a calculated one from the Materials Project"}, "ground_state": {"method": "r²SCAN", "program": "dft", "energy_above_hull_meV_per_atom": 276, "magnetic_order": "none"}, "notes_on_the_results": {"notes": ["The conductivity isn't settled, since at 600 K the calculated widths of its phonons are on average 78.7% of their frequencies, counting none as over 100%, and we trust this perturbation theory only up to 8%. Without four-phonon scattering, whose calculated rates are unsure once they are so high, the mean width would be 17.7%. The fitted force constants give no imaginary phonon.", "The solution itself came to 1.22 W/(m K), as a mean over directions. That and the figures below may be far off, and count as no values. In our tests, crystals that were too anharmonic mostly came out at 0.4 to 0.9 times their measured conductivities, but CuI at 4 times. The force constants were fitted to the forces in 86 randomly displaced supercells, with Born charges found by perturbation theory with r²SCAN.", "By direction, the solution came to 1.18 W/(m K) along a, 2.29 along b and 0.20 along c.", "The heat capacity is 1.82 MJ/(m³ K). In displacements as large as classical thermal motion's, the cubic forces are 28% of the harmonic ones. The strongest bonds set that figure, which says little of a loosely held atom. Over all the modes, most of which carry little heat, the phonons' widths are on average 78.7% of their frequencies, and would be 17.7% without four-phonon scattering. Four-phonon collisions make 70% of the scattering of those that carry the heat.", "Half of the heat is carried by phonons below 21 cm⁻¹, and nine tenths below 123, in a spectrum that reaches 2174 and whose widest gap runs from 778 to 2153. Half is carried by free paths of over 0.84 nm, in modes that hold 0.75% of the heat capacity. Half is carried by phonons that are faster than 1.2 km/s, and half by those that live longer than 0.78 ps. These medians follow whichever modes still carry the heat, so more scattering can raise them. Those figures are of the mean over directions. In the worst one, half of the heat is carried by modes that hold 0.20% of the heat capacity, and the carriers' velocities have a median component that way of 1.0 km/s, and their lifetimes a median of 1.3 ps. In the best, those are 0.91%, 0.93 km/s and 0.35 ps.", "By frequency, in steps of 20 cm⁻¹ from zero, the shares of the heat are 46, 27, 7, 5, 2, 3, 1, 2 and 4%, with 4% above 180. By branch, counted from the lowest at each wavevector, the first 6 carry 22, 22, 9, 7, 8 and 5%, and the other 42 together 27%.", "These are the 8 modes with the largest shares of the heat on this mesh of 455 wavevectors, each with its number of equivalent wavevectors, its frequency, speed and lifetime, and their joint share: branch 2 at q = (0, 0, 1/13), ×2, 8 cm⁻¹, 1.3 km/s, 15 ps, 6.0%; branch 1 at q = (0, 0, 1/13), ×2, 7 cm⁻¹, 1.0 km/s, 18 ps, 4.5%; branch 2 at q = (1/7, 0, 1/13), ×4, 12 cm⁻¹, 1.4 km/s, 5.0 ps, 4.3%; branch 4 at q = (1/7, 0, 0), ×2, 21 cm⁻¹, 2.8 km/s, 1.4 ps, 3.0%; branch 2 at q = (1/7, 0, 0), ×2, 11 cm⁻¹, 1.6 km/s, 3.4 ps, 2.3%; branch 3 at q = (1/7, 1/5, 0), ×4, 17 cm⁻¹, 1.8 km/s, 1.7 ps, 2.3%; branch 2 at q = (0, 1/5, 1/13), ×4, 14 cm⁻¹, 1.4 km/s, 2.7 ps, 2.2%; branch 3 at q = (0, 0, 1/13), ×2, 13 cm⁻¹, 2.0 km/s, 2.1 ps, 2.1%. The modes nearest Γ also stand for the longer waves that the mesh misses, so their shares, and those of the lowest frequencies, depend on the mesh. The four-phonon rates are sampled at random, so the lifetime and share of a mode that is scattered mostly that way can be far off.", "It would be 12% higher without four-phonon scattering, the same with one isotope of each element, and the same by relaxation times, which treat every collision as resisting the flow. Tunnelling between modes gives 97% of it, or 1.2 W/(m K), which is left out of the shares of the heat above. In grains of 100 nm, whose walls scatter every phonon, it is 1.22 W/(m K), or 100% as much. That includes 1.2 W/(m K) of tunnelling, which was calculated again with the walls' scattering added to the modes' widths. Of the heat in those grains, tunnelling aside, half is carried below 22 cm⁻¹ and nine tenths below 126, and the lowest three branches carry 51%. With tunnelling, the conductivity within such a grain is 1.18 W/(m K) along a, 2.29 along b and 0.20 along c. Tunnelling isn't calculated again for the mean values without four-phonon scattering and with one isotope of each element, but is held at 1.2 W/(m K).", "By the fitted force constants, the lowest optical mode at Γ is 17 cm⁻¹, moving the atoms mostly along c, with 83% of its kinetic energy on Ag and 16% on S; and the lowest mode of the waves that double the cell, at q = (0, 1/2, 0), is 12 cm⁻¹, moving the atoms mostly along c, with 76% of its kinetic energy on Ag and 17% on S. Under 40 cm⁻¹ the fit can be off by tens of cm⁻¹, and can hide a weak instability. A mode can be low because its atoms are heavy, so these shares needn't show which atom is held most loosely.", "At 600 K its phonons are strongly damped. Heat then also shifts their frequencies, which is left out, and can change the value by a third or more. The widths and the four-phonon share may be too high, and the conductivity too low, since the crystal has stiff bonds, with phonons up to 2174 cm⁻¹, and where such bonds swing, as in a molecular ion, this method can overstate four-phonon scattering.", "In its harmonic spectrum, by frozen waves, a mode at Γ or on the zone's boundary is too soft, beside the calculation's noise, to be sure of its frequency or that it's real.", "The remaining notes are on the crystal's structure and ground state.", "Another structure of this formula, a measured one (COD 8100412) in space group C2/c, lies 7 meV per atom below the crystal."]}, "run_times": {"this_property": ["Drawing of randomly displaced supercells: 2 s on 4 vCPUs (AMD EPYC).", "r²SCAN single point, 68 runs: from 6 s (80 atoms, 3 k-points) to 15 s (80 atoms, 4 k-points) on 16 vCPUs (AMD EPYC), summing to 11 min.", "r²SCAN single point, 22 runs: from 15 s (48 atoms, 2 k-points) to 26 s (64 atoms, 3 k-points) on 4 vCPUs (AMD EPYC), summing to 7.2 min.", "r²SCAN DFPT permittivity and Born charges with their ground state (16 atoms, 48 k-points, further k-points of its own for the field's response): 29 s on 16 vCPUs (AMD EPYC).", "phono3py and FourPhonon, phonon Boltzmann transport with three-phonon scattering and randomly sampled four-phonon processes, after a fit of force constants to given forces (16 atoms, 455 three-phonon q-points): 3.0 min on 16 vCPUs (Intel Xeon).", "Together these used 4.4 vCPU-hours."]}}